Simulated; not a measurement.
{"formula": "NbPdZn", "space_group": "Cmcm", "property": "Bader charges", "method": {"name": "r²SCAN, with Bader's analysis of the density", "program": "our DFT code", "known_error": "In our tests on over 100 crystals, our DFT code's and VASP's mean charges of an element differed by 0.01 e in the median, and by about 0.3 e at most, in perchlorates, where our DFT code's match a calculation with all the electrons."}, "notes": ["A Bader charge is not an oxidation state: in a salt it's usually smaller, and in an alloy it also counts how the atoms share the space.", "Our own script averages the atoms' charges, and gives any maximum of the density on a bond between two like atoms of a non-metal or metalloid to those atoms.", "Electrons between the atoms, as in an electride, count as an atom's unless the density has a maximum there."], "values": {"mean_charges_e": {"Nb": 0.56, "Pd": -0.75, "Zn": 0.19}, "mean_basin_volumes_Å3": {"Nb": 15.3, "Pd": 18.1, "Zn": 12.6}}, "structure": {"cell": {"a": 3.277, "b": 13.354, "c": 4.202}, "sites": [["Nb", "4c", 0, 0.2487, 0.25], ["Pd", "4c", 0, 0.9182, 0.25], ["Zn", "4c", 0, 0.5764, 0.25]], "relaxed_in": "r²SCAN", "starting_structure": "a calculated one from the Alexandria database"}, "ground_state": {"method": "r²SCAN", "program": "our DFT code", "energy_above_hull_meV_per_atom": 67, "magnetic_order": "none"}, "run_times": {"this_property": ["Our DFT code, r²SCAN single point with Bader charges (6 atoms, 900 k-points): 15 s on 4 vCPUs (AMD EPYC)."]}}